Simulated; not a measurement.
{"formula": "Cs2Ba2PuO6", "space_group": "C2/m", "property": "magnetic ordering temperature, exchange couplings and magnons", "method": {"name": "r²SCAN+U (U = 1 eV on Pu) fit to collinear orders' energies, with a classical Monte Carlo", "program": "The DFT code and UppASD 6.0.2", "known_error": "Our tests had too few crystals with such spins to give its error."}, "notes": ["These values belong to the calculated collinear order, which may well not be the real one, and another order would have others.", "The couplings are from the energies of collinear orders, with the relaxed crystal held. 10 runs were made, in cells of up to 22 atoms. The k-meshes have 18 to 24 points.", "The Curie–Weiss temperature is much rougher than an ordering temperature, and can have the wrong sign where couplings compete.", "With the same couplings, quantum spins S would have mean-field and Curie–Weiss temperatures (S + 1)/S times as large as these classical ones.", "With a U the couplings and magnons may still be too strong. Classical spins order too low, which can hide that in the temperature.", "The remaining notes are on the crystal's structure and ground state.", "r²SCAN+U can choose the wrong magnetic order, or give one to a crystal that really has none."], "caution": "The crystal's structure or ground state is in some doubt; see the notes after the results.", "values": {"curie_temperature_K": null}, "structure": {"cell": {"a": 6.685, "b": 11.174, "c": 7.171, "beta": 106.19}, "sites": [["Cs", "4g", 0, 0.168, 0], ["Ba", "4h", 0, 0.3379, 0.5], ["Pu", "2c", 0, 0, 0.5], ["O", "4i", 0.2037, 0, 0.3257], ["O", "8j", 0.1804, 0.1378, 0.6598]], "relaxed_in": "r²SCAN+U (U = 1 eV on Pu)", "starting_structure": "a calculated one from the Alexandria database"}, "ground_state": {"method": "r²SCAN+U", "program": "dft", "energy_above_hull_meV_per_atom": 42, "magnetic_order": "ferromagnetic", "kind_of_order_is_decided_in_this_method": false}, "notes_on_the_results": {"notes": ["Because of the f moments of Pu, none of the figures below is given as a value.", "They are fitted to E = −Σ J e·e over pairs of unit vectors, so a positive J favours parallel spins. There are 5 couplings, out to 9.0 Å, which take in those of longer bonds. They have as many terms as there are energies, so nothing tests the fit. The spins are Pu 2.0 μB, by the orders' net moments. Spin–orbit coupling is left out, and the functional describes the f moments of Pu badly, so what follows may be far from the truth.", "The chief couplings in meV, each with the first atom's number of such neighbours: Pu–Pu +0.12 (4 at 6.51 Å), +0.28 (2 at 6.68 Å), +0.04 (2 at 7.17 Å), 0.00 (2 at 8.33 Å), +0.03 (4 at 8.97 Å).", "All of one atom's couplings add up to: Pu +1.23 meV.", "In the model this order is stable against every small turn, so no spiral, canting or other order lies lower.", "In a classical Monte Carlo (UppASD) it orders at 3.4 K, against 4.8 K in mean field. The Curie–Weiss temperature is +4.8 K for these classical spins.", "Magnons, by UppASD's linear spin-wave theory without anisotropy: their band is 1.9 meV wide, and the stiffness D of ħω = Dq² is 8.5 meV Å², the geometric mean of three principal values that run from 4.4 to 16. That is an exchange stiffness A of 0.03 pJ/m.", "The remaining notes are on the crystal's structure and ground state.", "The ground state's moments on plutonium are the spins alone, without the orbital moments that spin–orbit coupling brings. The real moments on plutonium, and their order, may be quite different, or they may vanish.", "The magnetic order is undecided, since the lowest states are too close to rank with confidence."]}, "run_times": {"this_property": ["r²SCAN+U single point, 8 runs (22 atoms, spin-polarised): from 19 s to 57 s (both of those: 24 k-points) on 16 vCPUs, summing to 5.0 min.", "r²SCAN+U single point, 2 runs (22 atoms, 18 k-points, spin-polarised): 54 s to 3.1 min each on 4 vCPUs (Intel Xeon).", "UppASD, classical Heisenberg Monte Carlo temperature scan with the model's ground state and spin waves (1 spin and 7 couplings per cell, supercells of some thousands of spins): 18 s on 16 vCPUs (AMD EPYC).", "Together these used 1.7 vCPU-hours."]}}